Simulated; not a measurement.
{"formula": "Mn3Ta2O8", "space_group": "I4_1/a", "property": "the gap and the moments in a hybrid functional", "method": {"name": "a hybrid functional, starting from the crystal as relaxed in r²SCAN+U (U = 1.7 eV on Mn)", "program": "dft", "settings": {"hybrid": "PBE0"}, "run_in": "PBE0", "as_run": ["The DFT code calculated the crystal as relaxed in r²SCAN+U, with no atom moved and in its magnetic order, in PBE0, which has 25% exact exchange at every range, with the rest of exchange and correlation from PBE."], "in_general": "Bands and any moments are made self-consistent in the hybrid from the ground state's magnetic order, with atoms held and without spin–orbit coupling. The less a crystal screens, the more exact exchange it needs. In our tests against 125 nonmagnetic solids' measured gaps, HSE06 was mostly nearer where PBE0 gave under 5 eV, which averaged 0.5 too wide. PBE0 was nearer above. Beyond 6.5 eV both fell short. The DFT code gives the levels and the moments, and our own scripts find the band edges among them."}, "notes": ["The DFT code calculated the crystal as relaxed in r²SCAN+U, with no atom moved and in its magnetic order, in PBE0, which has 25% exact exchange at every range, with the rest of exchange and correlation from PBE."], "structure": {"origin_choice": 2, "cell": {"a": 11.274, "c": 9.83}, "sites": [["Mn", "4a", 0, 0.25, 0.125], ["Mn", "4b", 0, 0.25, 0.625], ["Mn", "16f", 0.1156, 0.0443, 0.4065], ["Ta", "16f", 0.0762, 0.0549, 0.8705], ["O", "16f", 0.0374, 0.3968, 0.0194], ["O", "16f", 0.0504, 0.3785, 0.466], ["O", "16f", 0.062, 0.4472, 0.7534], ["O", "16f", 0.1777, 0.4609, 0.2454]], "relaxed_in": "r²SCAN+U (U = 1.7 eV on Mn)", "starting_structure": "a measured one from the Crystallography Open Database"}, "values": {"band_gap_by_PBE0_in_eV": 4.61}, "notes_on_the_results": {"notes": ["Band gap (PBE0): 4.61 eV, indirect, from the zone-boundary point k = (0.5, 0.5, 0.5) to Γ. The least direct gap is 4.64 eV, at Γ. r²SCAN+U's own gap is 2.91 eV, and its least direct gap is 2.93 eV. Here k is in the reciprocal axes of the conventional cell.", "Moments in PBE0: Mn1 3.98 (3.96 before), Mn2 4.31 (4.30 before), Mn3 4.08 (4.07 before) μB, with a net moment of 0.00 μB per formula unit."]}, "run_times": {"this_calculation": ["PBE0 single point with band energies (52 atoms, 16 k-points, bands at 2 k-points, spin-polarised): 8.7 min on 32 vCPUs (Intel Xeon)."]}}